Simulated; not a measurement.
{"formula": "Ag3AsS4", "space_group": "Pmn2_1", "property": "point defect", "of": {"defect": "Sr on Ag's site", "site": ["Ag", "2a", 0, 0.1495, 0]}, "method": {"name": "r²SCAN supercell at one k-point, searched from several starting structures in PBEsol, corrected for its size, and set against HSE06's band edges", "program": "VASP 6.6.1, with our DFT code for the band edges and the permittivity, and pydefect 0.10.1 for the correction", "known_error": "Twenty donors' levels were 0.15 eV from measured ones on average, but the seven deeper than 0.1 eV were 0.4 off and the worst 1.4; formation energies were 0.5 eV off for Schottky and Frenkel pairs, nearly all in halides, and a like calculation of neutral oxygen vacancies was 0.8 eV off."}, "notes": ["Charges from +1 to −1 were calculated, in a supercell of 48 atoms whose images lie 9.6 Å apart. There, at one mean-value k-point, away from Γ, VASP relaxed eleven defect structures with PBEsol, and then, with r²SCAN, the best at each charge that the defect held. A relaxation stops, often at its first step in the second functional, once it is predicted to gain under 4 meV more in the first or 8 meV in the second, and that gain is counted. One that runs out of steps may have up to 50 meV left. The size correction (after Kumagai and Oba) uses a static permittivity of 9.7 to 10.3 by axis. Of two sites it is on the one that is lowest at a charge of +1, by 0.26 eV in PBEsol. Its other charges were started only there, and on another site its levels may differ.", "Only the nearest neighbours are listed, so longer bonds may be left out.", "The remaining notes are on the crystal's structure and ground state.", "r²SCAN puts Cu's and Ag's filled d levels too high, so such a compound's gap is typically 0.6 to 1.1 eV too narrow, and can close."], "caution": "Some of these results are doubtful; see the notes after them.", "values": {"stable_charges": null, "transition_levels": null, "formation_energy_with_fermi_level_at_valence_band_top_eV": null, "formation_energy_with_fermi_level_in_mid_gap_eV": null}, "structure": {"cell": {"a": 7.817, "b": 6.987, "c": 6.615}, "sites": [["Ag", "2a", 0, 0.1495, 0], ["Ag", "4b", 0.2327, 0.3096, 0.46], ["As", "2a", 0, 0.8143, 0.4792], ["S", "2a", 0, 0.1029, 0.6101], ["S", "2a", 0, 0.8132, 0.1485], ["S", "4b", 0.2294, 0.6592, 0.5839]], "relaxed_in": "r²SCAN", "starting_structure": "a measured one from the Crystallography Open Database"}, "ground_state": {"method": "r²SCAN", "program": "our DFT code", "energy_above_hull_meV_per_atom": 0, "magnetic_order": "none"}, "notes_on_the_results": {"notes": ["The band edges are HSE06's, by our DFT code, 1.6 eV apart. Aligned by the mean electrostatic potential, HSE06's valence-band top lies 0.47 eV below r²SCAN's, and its conduction-band bottom 0.25 eV above r²SCAN's, whose gap is 0.84 eV with the supercell's settings. Unless it is said below, a deep level stays put while those edges move, so its depth changes by that edge's shift.", "The defect's levels aren't settled, since at a charge of −1 the whole cell rearranged. Started from the same rearrangement, the perfect supercell gains nothing that matters in PBEsol, so the rearrangement is the defect's own, and reaches too far for this cell.", "The study goes on without counting those runs of the defect, so none of the numbers below is settled. That leaves no calculated state at a charge of −1, though one there may be stable. It may lie far lower, so any formation energy below may be far too high, and any charge beyond those that were calculated is a guess. As the Fermi level rises through the gap, the defect's charge goes from +1 to 0. (+1/0) lies 1.42 eV above the valence-band top and 0.15 eV below the conduction-band bottom.", "At a charge of +1, it has 5 S at 2.90 to 3.33 Å, where Ag had 4 S at 2.55 to 2.60 Å, and lies 0.3 Å off the site. At a charge of 0, with one unpaired electron and 69% of the atoms' spin on three S and one As, it has 5 S at 2.91 to 3.08 Å, where Ag had 4 S at 2.55 to 2.60 Å, and lies 0.5 Å off the site.", "Formation energy, not settled: 0.70 eV with the Fermi level in mid-gap (−0.08 eV at the valence-band top and 1.34 eV at the conduction-band bottom), under the conditions of growth that favour the defect most, with chemical potentials, counted from the elements at 0 K, of −4.96 eV for Sr and −0.21 eV for Ag, in equilibrium with solid Ag₇AsS₆ from the Materials Project and solid SrAsS₃ (structure by analogy). Where the energy is below zero, the defect would form until it had moved the Fermi level.", "At a charge of +1 at least one starting structure didn't settle, or rearranged the whole cell, and is left out.", "These further numbers aren't settled. A state at a charge of −1 isn't counted, since the whole cell rearranged. If it is counted, then by r²SCAN's own states, at +1, 0 and −1, (+1/−1) lies 0.30 eV below the conduction-band bottom. At a charge of 0 the search for a trapped electron found one that is bound by 0.18 eV, but only 19% of it lies on its leading atom. The distortion that traps the electron costs 0.45 eV, so that its light would peak at 0.94 eV."]}, "run_times": {"this_property": ["Our DFT code, r²SCAN single point (16 atoms, 36 k-points): 10 s on 4 vCPUs (AMD EPYC).", "Our DFT code, HSE06 single point with band energies (16 atoms, 54 k-points, bands at 2 k-points): 3.8 min on 16 vCPUs (AMD EPYC).", "Our DFT code, r²SCAN single point with band energies (16 atoms, 54 k-points, bands at 4 k-points): 17 s on 4 vCPUs (AMD EPYC).", "Our DFT code, r²SCAN DFPT Γ-point phonons, permittivity and Born charges with their ground state (16 atoms, 72 k-points, 294-point k-mesh for the density and further k-points of its own for the field's response): 5.4 min on 16 vCPUs (AMD EPYC).", "pydefect, finite-size charge corrections, 17 runs: 2 to 3 s each on 4 vCPUs (AMD EPYC), summing to 36 s.", "Its runs, timed or not, include those on the perfect crystal, and any on an element, but not those behind its hull of competing phases."]}}